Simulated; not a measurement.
{"formula": "MgGa", "space_group": "I4_1/a", "property": "optical response and colour of a metal", "method": {"name": "r²SCAN", "program": "dft", "known_error": "In our tests on 21 metals, its reflectance near 633 nm missed the measured one by 4 percentage points in the median, but by 19 to 28 in copper, TiN and AuAl₂, and in an earlier test by 38 in VN."}, "notes": ["The spectrum is that of independent particles, without local fields or spin–orbit coupling. The free electrons' damping isn't calculated, but taken as 0.1 eV. The transitions between bands are smeared by 0.1 eV, and their lifetimes, which would smooth peaks and dips, are left out.", "A reflectance is a flat surface's at normal incidence, and the colour is that of its mirror reflection in daylight. They and ε are means over polarisations. The film is free-standing and has that mean ε, and the sunlight is AM1.5G. The sphere is far smaller than the wavelength, and a value for a range is a mean over photon energy.", "The lowest plasmon is taken as the first energy at which ε₁ rises through zero with an ε₂ under 2, or under 5 if that zero is sharp. The strongest peak of energy loss can lie far higher. Over 8 eV ε₁ often grazes zero, so the plasmon can be many eV wide, and another zero could have counted. Its energy hasn't been tested against measurement.", "The remaining notes are on the crystal's structure and ground state.", "A real form can lie above another if it is made at high pressure or temperature. DFT can also misrank two forms, as r²SCAN puts rutile above anatase, and hcp Co above bcc."], "structure": {"origin_choice": 2, "cell": {"a": 10.531, "c": 5.474}, "sites": [["Mg", "16f", 0.072, 0.1188, 0.3917], ["Ga", "16f", 0.1085, 0.0514, 0.881]], "relaxed_in": "r²SCAN", "starting_structure": "a calculated one from the Materials Project"}, "values": {"unscreened_plasma_energy_of_free_electrons_eV": 4.98, "least_unscreened_plasma_energy_over_polarisations_eV": 4.02, "polarisation_of_plasmon_and_onset": "across c", "lowest_plasmon_eV": 13.37, "interband_onset_eV": null, "reflectance_percent": {"450 nm": 76, "550 nm": 75, "633 nm": 72, "650 nm": 72}, "permittivity_at_633_nm": {"ε1": -14, "ε2": 43}, "interband_ε2": {"0.5 eV": 66, "0.75 eV": 65, "1 eV": 58, "1.25 eV": 48, "1.5 eV": 50, "2 eV": 42, "3 eV": 15, "5 eV": 2.7}, "plasmonic_quality_−ε1/ε2_at_633_nm": 0.32, "colour_CIELAB": {"L*": 89, "a*": -1, "b*": -2, "C*": 2}, "sunlight_absorbed_by_an_opaque_piece_percent": 28, "daylight_through_a_10_nm_film_percent": 9, "width_of_hyperbolic_range_eV": 0.0, "absorption_of_a_small_sphere_in_water_um2_per_um3": {"400 to 700 nm": 6.6, "700 to 1350 nm": 2.6}, "mean_interband_ε2_from_800_to_2500_nm": 56}, "ground_state": {"method": "r²SCAN", "program": "dft", "energy_above_hull_meV_per_atom": 8, "magnetic_order": "none"}, "notes_on_the_results": {"notes": ["The free electrons' plasma energy is 4.98 eV (5.4 across c and 4.0 along c). The plasmon is given for light polarised across c, where the crystal conducts best. With the transitions between bands, the lowest plasmon lies at 13.37 eV, where that polarisation's ε₁ rises through zero and ε₂, with the free electrons' part, is 0.09.", "For light polarised across c, the ε₂ of the transitions between bands is already over 1 at 0.3 eV, the lowest energy that is looked at, so no onset is given. A clear window, in which it stays under 1 just above the plasmon, is looked for only where the plasmon lies under 5 eV.", "At 633 nm, by axis, ε is −25 + 38i across c and 10 + 52i along c. Depending on the polarisation, it reflects 76% across c and 65% along c, a contrast of 11 points.", "The absorption of a small sphere of it in water has no strong, clear peak between 0.5 and 5 eV, but rises to 70 μm² per μm³ by 5 eV. The sphere's plasmon needs ε₁ near −3.5 and a small ε₂.", "From 0.74 eV to 2.07 eV, ε₁ is negative for one polarisation and positive for another. But to count as hyperbolic it has to be larger in size than ε₂ in both, and no such range is 0.05 eV wide. Within that stretch it comes nearest at 1.73 eV, where ε is −25 + 52i across c and 20 + 41i along c.", "The remaining notes are on the crystal's structure and ground state.", "The crystal lies 8 meV per atom above another structure of this formula, one built by analogy with a form of CaGa, in space group Cmcm."]}, "run_times": {"this_property": ["r²SCAN single point with independent-particle optics (16 atoms, 192 k-points, 88 empty bands): 46 min on 4 vCPUs (AMD EPYC)."]}}